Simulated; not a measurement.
{"formula": "SrHfN2", "space_group": "R-3m", "property": "phonon spectrum", "method": {"name": "harmonic phonons by finite displacements in r²SCAN", "program": "The DFT code for the forces and phonopy 4.13 for the interpolation, with our own scripts for the force constants and sums", "known_error": "In our tests of r²SCAN on insulators without moments, the highest optical frequency at Γ, without any longitudinal shift, was typically 1.3% from the measured one (91 crystals) and the entropy at 298 K 1.2% (62), with nine in ten within about 6 and 4%, but one soft polar mode was 30% too low."}, "notes": ["The force constants are from frozen waves at 8 distinct wavevectors, on a superlattice that is at least 13 Å across.", "The LO–TO splitting is from Born charges and ε∞ found by perturbation theory with r²SCAN.", "The sums over the modes are given whether or not the crystal survives to each temperature, and leave out anharmonicity and thermal expansion.", "An instability between the calculated wavevectors could be missed, as could a weak one to a uniform strain.", "The Debye temperature is that of a Debye spectrum with the same mean frequency, and can lie far from the usual one, which rests on the sound waves.", "The dispersion's lines are in the reciprocal axes of the conventional cell, and run from Γ up to the wave that doubles the primitive cell. A point with * is interpolated, which is least sure for the lowest branches, and can make a real mode imaginary. At ζ = 0 the longitudinal modes have their shift for that direction.", "Wavevectors q are in the reciprocal axes of the conventional cell.", "The values leave out spin–orbit coupling.", "The remaining notes are on the crystal's structure and ground state.", "A real form can lie above another if it is made at high pressure or temperature. DFT can also misrank two forms, as r²SCAN puts rutile above anatase, and hcp Co above bcc."], "caution": "The crystal's structure or ground state is in some doubt; see the notes after the results.", "values": {"has_imaginary_modes": false, "highest_frequency_cm-1": 618, "optical_frequencies_at_gamma_cm-1": [86, 86, 179, 179, 200, 336, 437, 437, 615], "frequencies_at_zone_boundary_cm-1": {"q = (0, 1/2, 1)": [48, 92, 133, 145, 196, 238, 332, 343, 412, 431, 494, 616], "q = (0, 0, 3/2)": [54, 54, 102, 102, 145, 213, 216, 216, 427, 427, 576, 618], "q = (1/2, 0, 1/2)": [67, 120, 128, 152, 210, 214, 359, 400, 410, 423, 505, 596]}, "dispersion_cm-1": {"(ζ, 0, 0)": {"ζ = 0": [0, 0, 0, 86, 107, 179, 200, 336, 437, 437, 567, 615], "ζ = 3/8*": [60, 99, 127, 174, 191, 207, 338, 373, 410, 463, 496, 605], "ζ = 3/4": [66, 105, 109, 134, 173, 206, 286, 304, 426, 432, 546, 602], "ζ = 9/8*": [55, 81, 109, 110, 137, 205, 240, 315, 402, 422, 576, 605], "ζ = 3/2": [48, 92, 133, 145, 196, 238, 332, 343, 412, 431, 494, 616]}, "(ζ, ζ, 0)": {"ζ = 0": [0, 0, 0, 86, 107, 179, 200, 336, 437, 437, 567, 615], "ζ = 1/6*": [69, 100, 128, 155, 176, 202, 323, 340, 429, 474, 513, 602], "ζ = 1/4": [91, 138, 156, 167, 177, 200, 361, 398, 443, 461, 477, 594], "ζ = 1/3*": [106, 137, 162, 170, 191, 195, 391, 403, 405, 478, 499, 587], "ζ = 1/2": [48, 92, 133, 145, 196, 238, 332, 343, 412, 431, 494, 616]}, "(0, 0, ζ)": {"ζ = 0": [0, 0, 0, 86, 86, 179, 179, 261, 437, 437, 570, 615], "ζ = 3/8*": [25, 25, 48, 88, 88, 184, 184, 256, 436, 436, 570, 615], "ζ = 3/4*": [42, 42, 92, 95, 95, 196, 196, 241, 432, 432, 572, 617], "ζ = 9/8*": [51, 51, 100, 100, 128, 210, 210, 223, 429, 429, 575, 618], "ζ = 3/2": [54, 54, 102, 102, 145, 213, 216, 216, 427, 427, 576, 618]}}, "density_of_states": {"bin_width_cm-1": 40, "percent_of_modes": [0, 6, 12, 14, 10, 8, 1, 3, 7, 6, 12, 5, 5, 2, 5, 5]}, "mean_frequency_cm-1": 292, "mean_frequency_by_element_cm-1": {"Sr": 158, "Hf": 134, "N": 439}, "debye_temperature_of_the_mean_frequency_K": 561, "widest_gap_cm-1": 0, "zero_point_energy_meV_per_atom": 54.4, "vibrational_free_energy_meV_per_atom": {"50 K": 54, "100 K": 52, "200 K": 40, "298 K": 19, "600 K": -82, "1000 K": -273}, "vibrational_entropy_J_per_K_mol_atoms": {"50 K": 1.9, "100 K": 6.8, "200 K": 16.3, "298 K": 23.8, "600 K": 39.5, "1000 K": 51.8}, "isochoric_heat_capacity_J_per_K_mol_atoms": {"50 K": 4.3, "100 K": 10.1, "200 K": 17.2, "298 K": 20.6, "600 K": 23.7, "1000 K": 24.5}, "isochoric_specific_heat_at_298_K_J_per_g_K": 0.28, "mean_on_site_force_constant_N_per_m": {"Sr": 142, "Hf": 242, "N": 168}, "rms_displacement_along_one_axis_at_298_K_Å": {"Sr": 0.068, "Hf": 0.065, "N": 0.068}, "rms_displacement_along_one_axis_at_0_K_Å": {"Sr": 0.037, "Hf": 0.03, "N": 0.055}, "rms_displacement_by_axis_at_298_K_Å": {"Sr": {"c": 0.069, "perpendicular to c": 0.067}, "Hf": {"c": 0.058, "perpendicular to c": 0.068}, "N": {"c": 0.066, "perpendicular to c": 0.069}}}, "structure": {"cell": {"a": 3.341, "c": 17.712}, "sites": [["Sr", "3a", 0, 0, 0], ["Hf", "3b", 0, 0, 0.5], ["N", "6c", 0, 0, 0.2328]], "relaxed_in": "r²SCAN", "starting_structure": "a calculated one from the Materials Project"}, "ground_state": {"method": "r²SCAN", "program": "dft", "energy_above_hull_meV_per_atom": 17, "magnetic_order": "none"}, "notes_on_the_results": {"notes": ["The optical frequencies at Γ are without the shift of the longitudinal modes, which takes none above the highest.", "The zone's boundary is listed only where a wave doubles the cell. The softest mode there has 86% of its kinetic energy on Hf, and moves the atoms mostly perpendicular to c. Hf moves furthest.", "The spectrum has no gap wider than 6 cm⁻¹.", "The remaining notes are on the crystal's structure and ground state.", "The crystal lies 17 meV per atom above another structure of this formula, one from the Materials Project in space group P4/nmm.", "At its size, the gap in r²SCAN is typically 20 to 40% too narrow, by our tests, and can be under half the real one."]}, "run_times": {"this_property": ["r²SCAN single point, 7 runs (4 atoms, 864 k-points): 10 to 29 s each on 4 vCPUs (AMD EPYC), summing to 2.6 min.", "r²SCAN single point, 27 runs: from 12 s (8 atoms, 432 k-points) to 32 s (16 atoms, 216 k-points) on 16 vCPUs (AMD EPYC), summing to 9.5 min.", "r²SCAN DFPT permittivity and Born charges with their ground state (4 atoms, 400 k-points, 1,350-point k-mesh for the density and further k-points of its own for the field's response): 62 s on 4 vCPUs (AMD EPYC).", "phonopy, phonon spectrum and thermal properties from given force constants (4 atoms): 2 s on 4 vCPUs (AMD EPYC).", "phonopy, phonon density of states from given force constants (4 atoms): 2 s on 4 vCPUs (AMD EPYC).", "phonopy, phonon dispersion from given force constants (4 atoms): 1 s on 4 vCPUs (AMD EPYC).", "Together these used 2.8 vCPU-hours."]}}